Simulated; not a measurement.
{"formula": "Mn4AlSiC2", "space_group": "P-6m2", "property": "electric field gradients and quadrupole couplings", "method": {"name": "r²SCAN", "program": "dft", "known_error": "In our tests on 74 crystals, none a known magnet or with a U, 83 quadrupole couplings lay typically 10% from the measured ones, but small ones can be far off, and in four salts with nearly degenerate d orbitals Fe's Mössbauer splittings were mostly 1.6 to 3 times too large."}, "notes": ["The gradients are for atoms at rest. Vzz is the tensor's principal value of largest size. A coupling is the size of eQVzz/h, for the isotope's tabulated quadrupole moment Q (Stone, IAEA, INDC(NDS)-0833, 2021). A site's number counts its element's sites in the structure's order.", "The gradients are those of the magnetic state, whose order, uneven filling of the orbitals or slight distortion can give a site a gradient or an asymmetry that the structure's symmetry forbids. Where it makes a site's atoms differ, the largest is given. An NQR line leaves out the hyperfine field of that order, which would split it.", "The remaining notes are on the crystal's structure and ground state.", "r²SCAN can give a metal moments that are too large, or that the real one lacks, and can choose the wrong order."], "caution": "Some of these results are doubtful; see the notes after them.", "structure": {"cell": {"a": 2.841, "c": 12.417}, "sites": [["Mn", "2g", 0, 0, 0.3466], ["Mn", "2h", "1/3", "2/3", 0.1695], ["Al", "1a", 0, 0, 0], ["Si", "1d", "1/3", "2/3", 0.5], ["C", "2i", "2/3", "1/3", 0.2553]], "relaxed_in": "r²SCAN", "starting_structure": "a calculated one from the Open Quantum Materials Database"}, "values": {"sites": {"Mn1": {"Vzz_1e21_V_per_m2": -2.3, "asymmetry": 0.0, "isotope": "55Mn", "quadrupole_coupling_size_MHz": 18.4, "highest_NQR_line_MHz": 5.51}, "Mn2": {"Vzz_1e21_V_per_m2": -0.52, "asymmetry": 0.0, "isotope": "55Mn", "quadrupole_coupling_size_MHz": 4.15, "highest_NQR_line_MHz": 1.25}, "Al": {"Vzz_1e21_V_per_m2": -2.47, "asymmetry": 0.0, "Vzz_axis": "along c", "isotope": "27Al", "quadrupole_coupling_size_MHz": 8.75, "highest_NQR_line_MHz": 2.63}, "Si": {"Vzz_1e21_V_per_m2": -6.29, "asymmetry": 0.0}, "C": {"Vzz_1e21_V_per_m2": 0.42, "asymmetry": 0.0}}}, "ground_state": {"method": "r²SCAN", "program": "dft", "energy_above_hull_meV_per_atom": 78, "magnetic_order": "antiferromagnetic"}, "notes_on_the_results": {"notes": ["By Löwdin's projections, Al's p orbital along the axis of Vzz holds 0.98 electrons, and the two across it 0.73 each on average. These counts move charge from anions to cations, so they compare only between sites with like neighbours, and to about 0.03 electron. In our tests such counts followed large changes of a gradient, but not always those of about 10%.", "At Mn1, Mn2, Si and C, a coarser mesh of k-points may change the gradient by up to a quarter, or by 0.04 × 10²¹ V/m² where it is small."]}, "run_times": {"this_property": ["r²SCAN single point with electric field gradients, 2 runs (8 atoms, spin-polarised): 39 s (2,420 k-points) and 91 s (5,887 k-points) on 16 vCPUs (AMD EPYC).", "r²SCAN single point (8 atoms, 1,156 k-points, spin-polarised): 26 s on 16 vCPUs (AMD EPYC).", "Together these used 42 vCPU-minutes."]}}